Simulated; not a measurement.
{"formula": "Rb2PtSe2", "space_group": "Immm", "property": "Bader charges", "method": {"name": "r²SCAN+rVV10, with Bader's analysis of the density", "program": "our DFT code", "known_error": "In our tests on over 100 crystals, our DFT code's and VASP's mean charges of an element differed by 0.01 e in the median, and by about 0.3 e at most, in perchlorates, where our DFT code's match a calculation with all the electrons."}, "notes": ["A Bader charge is not an oxidation state: in a salt it's usually smaller, and in an alloy it also counts how the atoms share the space.", "Our own script averages the atoms' charges, and gives any maximum of the density on a bond between two like atoms of a non-metal or metalloid to those atoms.", "The values leave out spin–orbit coupling.", "The remaining notes are on the crystal's structure and ground state.", "The gap in r²SCAN+rVV10 is typically 20 to 30% too narrow, by our tests."], "caution": "The crystal's structure or ground state is in some doubt; see the notes after the results.", "values": {"mean_charges_e": {"Rb": 0.78, "Pt": -0.15, "Se": -0.7}, "mean_basin_volumes_Å3": {"Rb": 27.2, "Pt": 25.7, "Se": 31.8}}, "structure": {"cell": {"a": 3.78, "b": 7.55, "c": 10.059}, "sites": [["Rb", "4i", 0, 0, 0.3031], ["Pt", "2b", 0, 0.5, 0.5], ["Se", "4g", 0, 0.215, 0]], "relaxed_in": "r²SCAN+rVV10", "starting_structure": "a calculated one from the Materials Project"}, "ground_state": {"method": "r²SCAN+rVV10", "program": "our DFT code", "energy_above_hull_meV_per_atom": 0, "magnetic_order": "none"}, "notes_on_the_results": {"notes": ["The remaining notes are on the crystal's structure and ground state.", "Learned potentials relaxed some other structures of this formula and put them higher, and DFT didn't calculate them, so one may still be lower."]}, "run_times": {"this_property": ["Our DFT code, r²SCAN+rVV10 single point with Bader charges (5 atoms, 288 k-points): 12 s on 4 vCPUs (AMD EPYC)."]}}